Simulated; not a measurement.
{"formula": "Cu2SiS3", "space_group": "Imm2", "property": "infrared spectrum", "method": {"name": "r²SCAN, from the harmonic vibrations at Γ and the Born charges", "program": "dft", "known_error": "In our tests of r²SCAN on 200 measured infrared and Raman lines of 41 crystals, half of the frequencies were within 1.6% and nine in ten within 7%, soft ones worst, but no intensity was compared with a measurement."}, "notes": ["By symmetry, the optical modes are 2A2, seen in Raman spectra alone; and 5A1 + 3B1 + 5B2, seen in both Raman and infrared spectra.", "Only a few kinds of bond are examined in naming a mode's motion, so it may also stretch others.", "The lines are at their harmonic, transverse frequencies. Stability away from Γ wasn't calculated. Intensities are areas, averaged over directions and for a mole of the formula as it's written. A relative one has the largest as 100, and is null where symmetry forbids the line. Brackets give the direction of the field that is absorbed. Only the main shares of the kinetic energy are given.", "The remaining notes are on the crystal's structure and ground state.", "r²SCAN puts Cu's and Ag's filled d levels too high, so such a compound's gap is typically 0.6 to 1.1 eV too narrow, and can close."], "structure": {"cell": {"a": 3.634, "b": 10.918, "c": 5.274}, "sites": [["Cu", "4d", 0, 0.3368, 0], ["Si", "2a", 0, 0, 0.032], ["S", "2b", 0, 0.5, 0.2756], ["S", "4d", 0, 0.1629, 0.242]], "relaxed_in": "r²SCAN", "starting_structure": "a calculated one from the Open Quantum Materials Database"}, "values": {"infrared_active_lines": 13, "strongest_line_cm-1": 314, "its_intensity_km_per_mol": 747, "total_intensity_km_per_mol": 1818, "highest_polar_longitudinal_frequency_cm-1": 588, "lines": [{"frequency_cm-1": 73, "symmetry": "A2", "relative_intensity": null, "raman_active": true, "kinetic_energy": "Cu 81%, S 19%"}, {"frequency_cm-1": 105, "symmetry": "A1 (∥ c)", "relative_intensity": 0, "raman_active": true, "kinetic_energy": "Cu 91%"}, {"frequency_cm-1": 115, "symmetry": "B2 (∥ b)", "relative_intensity": 0, "raman_active": true, "kinetic_energy": "Cu 82%"}, {"frequency_cm-1": 127, "symmetry": "B1 (∥ a)", "relative_intensity": 0, "raman_active": true, "kinetic_energy": "Si 36%, S 36%, Cu 29%"}, {"frequency_cm-1": 172, "symmetry": "B2 (∥ b)", "relative_intensity": 2, "raman_active": true, "kinetic_energy": "Cu 58%, S 31%"}, {"frequency_cm-1": 180, "symmetry": "A1 (∥ c)", "relative_intensity": 0, "raman_active": true, "kinetic_energy": "Cu 48%, S 35%, Si 17%"}, {"frequency_cm-1": 271, "symmetry": "B1 (∥ a)", "relative_intensity": 17, "raman_active": true, "kinetic_energy": "S 74%, Cu 21%"}, {"frequency_cm-1": 275, "symmetry": "B2 (∥ b)", "relative_intensity": 0, "raman_active": true, "kinetic_energy": "S 98%"}, {"frequency_cm-1": 280, "symmetry": "A2", "relative_intensity": null, "raman_active": true, "kinetic_energy": "S 81%, Cu 19%"}, {"frequency_cm-1": 293, "symmetry": "B2 (∥ b)", "relative_intensity": 5, "raman_active": true, "kinetic_energy": "S 84%"}, {"frequency_cm-1": 307, "symmetry": "A1 (∥ c)", "relative_intensity": 7, "raman_active": true, "kinetic_energy": "S 84%"}, {"frequency_cm-1": 314, "symmetry": "B1 (∥ a)", "relative_intensity": 100, "raman_active": true, "kinetic_energy": "S 52%, Si 48%", "motion": "stretches Si–S"}, {"frequency_cm-1": 362, "symmetry": "A1 (∥ c)", "relative_intensity": 0, "raman_active": true, "kinetic_energy": "S 92%"}, {"frequency_cm-1": 511, "symmetry": "A1 (∥ c)", "relative_intensity": 31, "raman_active": true, "kinetic_energy": "Si 56%, S 44%", "motion": "stretches Si–S"}, {"frequency_cm-1": 557, "symmetry": "B2 (∥ b)", "relative_intensity": 79, "raman_active": true, "kinetic_energy": "Si 61%, S 38%", "motion": "stretches Si–S"}]}, "ground_state": {"method": "r²SCAN", "program": "dft", "energy_above_hull_meV_per_atom": 17, "magnetic_order": "none"}, "notes_on_the_results": {"notes": ["The Born charges, as means over directions and each element's atoms, are 0.63 for Cu, 3.06 for Si and −1.44 for S. A line's dipole needn't follow from the mean Born charges, since their principal values run from 2.15 to 3.71 for Si and from −3.30 to −0.80 for S.", "The remaining notes are on the crystal's structure and ground state.", "Another structure of this formula, one from the Materials Project in space group Cc, lies 11 meV per atom below the crystal."]}, "run_times": {"this_property": ["r²SCAN DFPT Γ-point phonons, permittivity and Born charges with their ground state (6 atoms, 360 k-points, further k-points of its own for the field's response): 25 s on 16 vCPUs (AMD EPYC)."]}}